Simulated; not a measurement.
{"formula": "V2CrPd6", "space_group": "Fmmm", "property": "relaxed structure and formation energy", "method": {"name": "r²SCAN", "program": "dft", "known_error": "On magnetic metals in our tests, it missed measured formation enthalpies by 0.08 eV per atom and volumes by 2% on average. Its competing phases and elements may have used any of our builds. Put on one zero, their energies agreed within 0.13 meV per atom in nine of ten, but about one magnetic run in fifty ended in another state."}, "notes": ["A learned potential took the relaxation's first steps, and DFT finished it. No distortion of lower symmetry was looked for, except any that an order of spins or orbitals brings, so the crystal may be unstable against one.", "The hull is built from a list of measured and predicted phases of these elements, in the same method. Most of those were relaxed by a learned potential and then loosely by DFT, which in a few left the potential's cell as it was.", "In our tests the cohesive energies of 22 transition metals missed by 0.4 eV per atom on average, and a compound carries its elements' errors in proportion.", "The states at the Fermi level are averaged over about 0.1 eV.", "A label such as Pd1 counts that element's sites, in the structure's order.", "The formation energy is relative to bcc V, antiferromagnetic bcc Cr and fcc Pd (ferromagnetic in r²SCAN, unlike the real metal; the moments lower that metal by about 10 meV per Pd atom).", "Our list of phases has no other structure of this formula, so none was compared.", "r²SCAN puts the magnetic metals Cr, Fe and Co too low in energy beside many of their compounds, so one that has been made can seem unstable, most of all where that element is among its competing phases. In our tests, the formation energies of CoSb, Co₂P, Zr₂Co, HfCo₂, FeGe, FeSi and Cr₃Si lay about 0.1 to 0.2 eV per atom above measured ones, but those of Pt's alloys with Cr or Fe (CrPt₃, FePt, FePt₃ and Fe₃Pt) lay about as far below.", "r²SCAN can give a metal moments that are too large, or that the real one lacks, and can choose the wrong order."], "structure": {"cell": {"a": 3.887, "b": 11.578, "c": 11.674}, "sites": [["V", "8i", 0, 0, 0.3341], ["Cr", "4a", 0, 0, 0], ["Pd", "8h", 0, 0.3389, 0], ["Pd", "16m", 0, 0.1599, 0.1673]], "relaxed_in": "r²SCAN", "before_relaxation": {"source": "a calculated one from the Alexandria database", "space_group": "Fmmm", "cell": {"a": 3.93, "b": 11.422, "c": 11.8}, "sites": [["V", "8i", 0, 0, 0.335], ["Cr", "4a", 0, 0, 0], ["Pd", "8h", 0, 0.341, 0], ["Pd", "16m", 0, 0.157, 0.1674]]}}, "values": {"formation_energy_eV_per_atom": -0.246, "energy_above_hull_meV_per_atom": 15, "cohesive_energy_eV_per_atom": 4.41, "band_gap_eV": 0.0, "states_at_fermi_level_per_eV_per_atom": 0.67, "unenhanced_sommerfeld_coefficient_mJ_per_K2_per_mol_of_atoms": 1.57, "density_g_per_cm3": 10.02, "volume_Å3_per_atom": 14.59, "magnetic_order": "antiferromagnetic", "kind_of_order_is_decided_in_this_method": true, "net_moment_μB_per_formula_unit": 0.0, "dimensions_of_bonding": 3, "is_polar": false, "nearest_neighbours_Å": {"V–Pd": 2.68, "Cr–Pd": 2.69}, "neighbours": {"V": "8 Pd (4 at 2.68 and 4 at 2.69 Å), 2 Cr at 2.74 Å and 2 V at 2.76 Å [cuboctahedron]", "Cr": "8 Pd at 2.69 Å and 4 V at 2.74 Å [cuboctahedron]", "Pd1": "2 V at 2.69 Å, 2 Cr at 2.69 Å and 8 Pd (4 at 2.76, 2 at 2.83 and 2 at 2.85 Å) [cuboctahedron]", "Pd2": "3 V (2 at 2.68 and 1 at 2.69 Å), 1 Cr at 2.69 Å and 8 Pd at 2.74 to 2.85 Å [cuboctahedron]"}, "shortest_distances_of_other_pairs_Å": {"Cr–Cr": 3.89}, "lowest_mixture_of_other_formulas": [{"formula": "VPd2", "space_group": "Immm", "share_of_atoms": 0.667, "formation_energy_eV_per_atom": -0.314, "structure_is_from": "the Materials Project"}, {"formula": "Cr3Pd7", "space_group": "C2/m", "share_of_atoms": 0.278, "formation_energy_eV_per_atom": -0.159, "structure_is_from": "Alexandria"}, {"formula": "CrPd", "space_group": "P4/mmm", "share_of_atoms": 0.056, "formation_energy_eV_per_atom": -0.149, "structure_is_by_analogy": true}], "energy_above_that_mixture_meV_per_atom": 15}, "run_times": {"relaxation_and_ground_state": ["The learned potential PET-OMat, first guess at the structure, which DFT may not use (9 atoms): 9 s on 4 vCPUs (Intel Xeon).", "r²SCAN single point, 6 runs (9 atoms, spin-polarised): from 20 s (81 k-points) to 60 s (375 k-points, light settings) on 4 vCPUs (AMD EPYC), summing to 3.0 min.", "r²SCAN single point, 12 runs (spin-polarised): from 14 s (9 atoms, 648 k-points) to 51 s (18 atoms, 324 k-points) on 16 vCPUs (AMD EPYC), summing to 4.4 min.", "r²SCAN relaxation, 5 runs (spin-polarised): from 16 s to 55 s (both of those: 18 atoms, 168 k-points, 5 steps) on 16 vCPUs (AMD EPYC), summing to 2.4 min.", "r²SCAN single point with band energies (18 atoms, 324 k-points, bands at 139 k-points, spin-polarised): 61 s on 16 vCPUs (AMD EPYC).", "Together these used 2.3 vCPU-hours."]}}